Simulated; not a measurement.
{"material": "amorphous La₀.₈Si₀.₂O₁.₆ on 4H-SiC", "family": "amorphous insulators on GaN and silicon carbide", "design": {"channel": "4H-SiC", "host": "La", "guest": "Si", "share": 0.2, "nitrogen": 0}, "what": "one cell of amorphous La₀.₈Si₀.₂O₁.₆", "formula": "La28O56Si7", "method": "Quenched from the melt with the learned potential PET-MAD, which also gave the vibrations, and relaxed with its cell in r²SCAN (our DFT code). The gap with vibrations is from one snapshot, so its difference from the gap at rest is noisy. A gap is at Γ. It passes over one filled level for every 20 anions, and up to as many empty ones that are spread over fewer than ten atoms. The optical permittivity is from r²SCAN in VASP.", "check_against_measurements": {"summary": "Barriers for holes were compared with 18 photoemission values from three groups, mostly of simple oxides on GaN. A change of insulator within one group's values was 0.63 eV off, against 1.03 eV for predicting no change, but among the metal oxides alone it was hardly better than predicting no change. Barriers for electrons failed the same check (1.6 eV off, no better than no change), and oxynitrides, the interface's own dipole and the other properties are unchecked.", "properties": {"barrier for holes": {"bar": "missed, with an error in a change of 0.63 eV, where 0.5 was allowed and predicting no change gives 1.03", "least_change_taken_as_resolved": "0.65 eV"}}, "failed": {"barrier for electrons": "an error in a change of 1.63 eV, against a bar of 0.50 and 1.60 for predicting no change"}}, "known_limit": "Against 12 measured cases on GaN and SiC, ten of this method's conduction edges were within about 0.8 eV, as often high as low. MgO's was about 3 eV too low, and that of an oxide of Al and Ti 1.5 eV too high. So a change in the barrier for electrons between insulators was no better than predicting none.", "caveats": ["By our own rule, a cell is partly crystallised if its cations' strongest Bragg peak is over half a perfect crystal's. Glassy ones have 0.15 to 0.4 of it, and some lie between.", "The hybrid's gaps of these glasses can miss those of real films by about 2 eV either way. Silica's is 9.9 eV against a measured 8.9 (Afanas'ev and Stesmans, 2000), and MgO's barriers on GaN are 2.3 eV for holes and 0.1 for electrons, against a measured 1.2 and 2.8 (Supardan and colleagues, 2019)."], "quench_ps": 13.8, "partly_crystallised": false, "density_g_cm3": 5.686, "optical_permittivity_zz": 3.852, "gap_ev": {"r2scan": 4.043, "hse06": 5.084, "dielectric_dependent_pbe0": 5.912, "dielectric_dependent_pbe0_with_vibrations": 5.811}, "cations": {"La": {"anions_around": 6.964, "median_bond_angstrom": 2.509}, "Si": {"anions_around": 4.0, "median_bond_angstrom": 1.634}}, "largest_force_left_ev_angstrom": 0.022, "structure_from_learned_potential": {"lattice_angstrom": [[11.308, 0.0, 0.0], [0.0, 11.308, 0.0], [0.0, 0.0, 11.308]], "sites_fractional": [["La", 0.2821, 0.2486, 0.2674], ["O", 0.8384, 0.0405, 0.0496], ["O", 0.7657, 0.4239, 0.1694], ["La", 0.8358, 0.2221, 0.9189], ["Si", 0.6353, 0.6015, 0.8451], ["O", 0.2063, 0.1772, 0.998], ["La", 0.5154, 0.7374, 0.1109], ["O", 0.96, 0.2821, 0.0689], ["O", 0.0517, 0.6197, 0.5602], ["O", 0.1667, 0.5908, 0.8119], ["O", 0.424, 0.7406, 0.3389], ["La", 0.0894, 0.0298, 0.4178], ["O", 0.1411, 0.5379, 0.0807], ["O", 0.3584, 0.3356, 0.9203], ["Si", 0.3458, 0.2034, 0.9778], ["La", 0.5643, 0.3783, 0.119], ["O", 0.4668, 0.3862, 0.6385], ["La", 0.1965, 0.0106, 0.8198], ["La", 0.2103, 0.7581, 0.6294], ["O", 0.6757, 0.8636, 0.1373], ["O", 0.7396, 0.5724, 0.7456], ["La", 0.5433, 0.2672, 0.7953], ["O", 0.9917, 0.9137, 0.2612], ["O", 0.0892, 0.1705, 0.2748], ["O", 0.9412, 0.4372, 0.8606], ["O", 0.4759, 0.8922, 0.9958], ["O", 0.5024, 0.2915, 0.3237], ["La", 0.0944, 0.4275, 0.5082], ["La", 0.3297, 0.2217, 0.5894], ["La", 0.9601, 0.6163, 0.7605], ["La", 0.4823, 0.908, 0.7883], ["Si", 0.0057, 0.166, 0.6733], ["O", 0.5857, 0.0632, 0.3893], ["O", 0.7881, 0.7687, 0.4096], ["La", 0.0369, 0.0703, 0.1018], ["O", 0.2174, 0.8337, 0.3843], ["O", 0.5812, 0.8935, 0.588], ["La", 0.7411, 0.5775, 0.3102], ["La", 0.8889, 0.2783, 0.2846], ["La", 0.1332, 0.3667, 0.8861], ["O", 0.2855, 0.8175, 0.8271], ["O", 0.3179, 0.9387, 0.6281], ["O", 0.5612, 0.4847, 0.885], ["La", 0.6983, 0.0768, 0.5914], ["O", 0.9577, 0.279, 0.6023], ["O", 0.0269, 0.182, 0.8149], ["O", 0.6839, 0.6714, 0.9615], ["O", 0.8354, 0.824, 0.7029], ["La", 0.4231, 0.9408, 0.4566], ["La", 0.8079, 0.8532, 0.9535], ["O", 0.8789, 0.0956, 0.3969], ["O", 0.6424, 0.2439, 0.9757], ["O", 0.6919, 0.2552, 0.4551], ["O", 0.9094, 0.6481, 0.2121], ["O", 0.8794, 0.4423, 0.4246], ["O", 0.2071, 0.3641, 0.6955], ["La", 0.5937, 0.0496, 0.0524], ["Si", 0.288, 0.7467, 0.2923], ["La", 0.7597, 0.3971, 0.5865], ["La", 0.0039, 0.7279, 0.3672], ["O", 0.3969, 0.1108, 0.8781], ["O", 0.4206, 0.1925, 0.0999], ["O", 0.9548, 0.6959, 0.9439], ["O", 0.1024, 0.9319, 0.9764], ["O", 0.556, 0.555, 0.2252], ["O", 0.3468, 0.6162, 0.5762], ["O", 0.669, 0.9865, 0.8622], ["O", 0.0991, 0.4219, 0.2808], ["O", 0.6861, 0.1868, 0.2255], ["O", 0.9155, 0.0447, 0.6687], ["La", 0.7901, 0.9477, 0.2928], ["La", 0.1665, 0.7379, 0.9771], ["La", 0.6806, 0.7237, 0.5892], ["Si", 0.9492, 0.9001, 0.661], ["O", 0.5432, 0.6886, 0.7718], ["O", 0.7336, 0.2409, 0.7228], ["O", 0.3242, 0.4478, 0.2025], ["O", 0.2816, 0.3609, 0.4463], ["O", 0.3008, 0.1029, 0.4135], ["O", 0.0551, 0.8618, 0.7484], ["La", 0.4385, 0.5056, 0.4205], ["La", 0.9217, 0.514, 0.0631], ["O", 0.2934, 0.7728, 0.1527], ["La", 0.371, 0.5228, 0.7537], ["O", 0.1294, 0.1169, 0.6198], ["Si", 0.1929, 0.5046, 0.2108], ["Si", 0.6112, 0.2003, 0.3481], ["O", 0.6353, 0.5451, 0.4899], ["O", 0.5102, 0.1228, 0.6476], ["O", 0.2094, 0.6211, 0.3042], ["O", 0.9984, 0.8727, 0.5304]]}, "structure_after_r2scan": {"lattice_angstrom": [[11.533, -0.071, -0.017], [-0.071, 11.198, 0.153], [-0.017, 0.153, 11.267]], "sites_fractional": [["La", 0.2927, 0.2446, 0.2646], ["O", 0.8392, 0.0313, 0.0501], ["O", 0.766, 0.4283, 0.1681], ["La", 0.8396, 0.2272, 0.9161], ["Si", 0.6276, 0.6031, 0.8421], ["O", 0.2103, 0.1795, 0.998], ["La", 0.5044, 0.7394, 0.1152], ["O", 0.9606, 0.2807, 0.0726], ["O", 0.0432, 0.6216, 0.5684], ["O", 0.1587, 0.583, 0.8159], ["O", 0.4151, 0.7342, 0.3434], ["La", 0.0944, 0.0279, 0.4167], ["O", 0.1391, 0.5366, 0.0871], ["O", 0.357, 0.3438, 0.9156], ["Si", 0.3465, 0.2081, 0.9719], ["La", 0.5739, 0.3782, 0.1146], ["O", 0.4635, 0.3881, 0.6368], ["La", 0.1986, 0.0116, 0.8219], ["La", 0.2044, 0.7587, 0.6299], ["O", 0.6624, 0.8636, 0.1479], ["O", 0.7352, 0.5748, 0.7489], ["La", 0.5483, 0.2722, 0.7925], ["O", 0.9925, 0.9152, 0.2641], ["O", 0.1052, 0.1653, 0.2674], ["O", 0.9366, 0.432, 0.8629], ["O", 0.4707, 0.8979, 0.9948], ["O", 0.5105, 0.2902, 0.3211], ["La", 0.1172, 0.4383, 0.5185], ["La", 0.3332, 0.2115, 0.5923], ["La", 0.9533, 0.6165, 0.7635], ["La", 0.4803, 0.9045, 0.7861], ["Si", 0.0107, 0.1674, 0.6713], ["O", 0.5911, 0.0613, 0.394], ["O", 0.7895, 0.773, 0.4088], ["La", 0.0378, 0.0697, 0.1019], ["O", 0.2151, 0.832, 0.3889], ["O", 0.5802, 0.8898, 0.5888], ["La", 0.7367, 0.586, 0.3027], ["La", 0.9, 0.2862, 0.2923], ["La", 0.1311, 0.3669, 0.8863], ["O", 0.2841, 0.8118, 0.8274], ["O", 0.3228, 0.9403, 0.6277], ["O", 0.5593, 0.4831, 0.8885], ["La", 0.6976, 0.0751, 0.5987], ["O", 0.9677, 0.2844, 0.5986], ["O", 0.0281, 0.1798, 0.8146], ["O", 0.6685, 0.6821, 0.9548], ["O", 0.8362, 0.8274, 0.7041], ["La", 0.4267, 0.937, 0.4553], ["La", 0.8026, 0.8508, 0.9514], ["O", 0.8904, 0.102, 0.3892], ["O", 0.65, 0.2457, 0.9711], ["O", 0.6998, 0.2554, 0.4526], ["O", 0.9064, 0.653, 0.208], ["O", 0.8752, 0.4573, 0.4179], ["O", 0.2103, 0.3581, 0.6972], ["La", 0.5945, 0.0491, 0.0485], ["Si", 0.2807, 0.7437, 0.2979], ["La", 0.7687, 0.4017, 0.5796], ["La", 0.9969, 0.7259, 0.3697], ["O", 0.3919, 0.119, 0.8681], ["O", 0.4254, 0.1939, 0.0917], ["O", 0.9513, 0.6954, 0.9454], ["O", 0.1107, 0.9328, 0.9805], ["O", 0.5543, 0.5555, 0.2184], ["O", 0.3127, 0.5962, 0.5696], ["O", 0.6666, 0.9847, 0.858], ["O", 0.0957, 0.4169, 0.289], ["O", 0.6895, 0.1829, 0.2242], ["O", 0.9187, 0.0471, 0.6647], ["La", 0.7928, 0.9565, 0.2869], ["La", 0.1628, 0.7352, 0.9775], ["La", 0.6846, 0.7245, 0.5868], ["Si", 0.9516, 0.9015, 0.6626], ["O", 0.5353, 0.6829, 0.7605], ["O", 0.7356, 0.244, 0.7205], ["O", 0.319, 0.4518, 0.2123], ["O", 0.2884, 0.3519, 0.4465], ["O", 0.3078, 0.0978, 0.4134], ["O", 0.0545, 0.862, 0.7526], ["La", 0.439, 0.5012, 0.4216], ["La", 0.9268, 0.5114, 0.0686], ["O", 0.286, 0.7706, 0.1568], ["La", 0.3663, 0.5181, 0.7527], ["O", 0.1312, 0.1148, 0.6205], ["Si", 0.1886, 0.5025, 0.2191], ["Si", 0.618, 0.1995, 0.3475], ["O", 0.6347, 0.5484, 0.4869], ["O", 0.5156, 0.1229, 0.6497], ["O", 0.199, 0.6186, 0.3121], ["O", 0.0009, 0.8714, 0.5334]]}, "run_times": ["r²SCAN and HSE06 on the channel's crystal in our DFT code (8 atoms): 8 s on 16 vCPUs (Intel Xeon).", "melt, quench and vibrations of the glass with PET-MAD, 6 runs (91 atoms): 763 to 1,144 s each on 4 vCPUs (Intel Xeon).", "r²SCAN relaxation of the glass in our DFT code, 6 runs (91 atoms): 180 to 575 s each on 16 vCPUs (AMD EPYC, Intel Xeon).", "levels of the glass in our DFT code, once with HSE06 and twice with dielectric-dependent PBE0, 6 runs (91 atoms): 192 to 446 s each on 16 vCPUs (AMD EPYC, Intel Xeon).", "melt and quench of the insulator on the channel with PET-MAD, 10 runs (271 atoms): 751 to 9,684 s each on 16 vCPUs (AMD EPYC, Intel Xeon).", "r²SCAN relaxation of the stack in our DFT code, 10 runs (367 atoms): 260 to 487 s each on 16 vCPUs (AMD EPYC)."]}